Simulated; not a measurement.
{"formula": "PuBe13", "space_group": "Fm-3c", "property": "relaxed structure and formation energy", "method": {"name": "r²SCAN", "program": "dft", "known_error": "On compounds of Pa to Cm in our tests, with or without rVV10, it missed over 50 measured formation enthalpies by 0.07 to 0.08 eV per atom and 147 volumes by 2.2% on average."}, "notes": ["A learned potential took the relaxation's first steps, and DFT finished it. No distortion of lower symmetry was looked for, except any that an order of spins or orbitals brings, so the crystal may be unstable against one.", "The values with spin–orbit coupling rest on a further run, with no atom moved and the spins started along c. All the others leave it out. With Pa to Cm we haven't tested the coupling's effect on the formation energy, which can differ much between functionals.", "The hull is built from a list of measured and predicted phases of these elements, in the same method. Most of those were relaxed by a learned potential and then loosely by DFT, which in a few left the potential's cell as it was.", "In our tests the cohesive energies of Th to Cm missed by up to 1 eV per atom.", "The density takes Pu's mass number as 244.", "The states at the Fermi level are averaged over about 0.1 eV.", "A label such as Be1 counts that element's sites, in the structure's order.", "Our list of phases has no other structure of this formula, so none was compared.", "A partly filled 5f shell has several states in r²SCAN, and a calculation can end in one that is up to 0.1 eV per atom above the lowest, with another gap and another ranking of the magnetic orders. In our tests, r²SCAN's volumes for metals with moments on plutonium ran from 6% too small to 10% too large.", "The moments on plutonium are the spins alone, without the orbital moment, which opposes the spin and is usually as large or larger. The real moments on plutonium, and their order, may be quite different, and in many such metals they vanish. With five 5f electrons plutonium's real moment is about 1 μB at most, and with six it is zero, so a larger spin here doesn't mean a larger real moment.", "Plutonium has no stable isotope, so this crystal is radioactive.", "DFT can miss strong correlation in the 5f bands of plutonium, so the real states at the Fermi level may be quite different.", "r²SCAN can give a metal moments that are too large, or that the real one lacks, and can choose the wrong order."], "values": {"formation_energy_eV_per_atom": -0.142, "energy_above_hull_meV_per_atom": 0, "cohesive_energy_eV_per_atom": 3.9, "band_gap_eV": 0.0, "states_at_fermi_level_per_eV_per_atom": 0.22, "unenhanced_sommerfeld_coefficient_mJ_per_K2_per_mol_of_atoms": 0.52, "density_g_per_cm3": 4.48, "volume_Å3_per_atom": 9.57, "magnetic_order": "antiferromagnetic", "kind_of_order_is_decided_in_this_method": true, "net_moment_μB_per_formula_unit": 0.0, "formation_energy_with_spin_orbit_eV_per_atom": -0.146, "band_gap_with_spin_orbit_eV": 0.0, "states_at_fermi_level_with_spin_orbit_per_eV_per_atom": 0.21, "dimensions_of_bonding": 3, "is_polar": false, "nearest_neighbours_Å": {"Be–Be": 2.15, "Pu–Be": 3.01}, "neighbours": {"Pu": "24 Be at 3.01 Å", "Be1": "12 Be at 2.15 Å [icosahedron]", "Be2": "10 Be (1 at 2.15, 8 at 2.24 and 1 at 2.33 Å) and 2 Pu at 3.01 Å"}, "lowest_mixture_of_other_formulas": [{"formula": "Be", "share_of_atoms": 0.929}, {"formula": "Pu", "space_group": "C2/m", "share_of_atoms": 0.071, "formation_energy_eV_per_atom": -0.025, "lies_below_the_elements_reference": true, "structure_is_from": "the Materials Project"}], "energy_above_that_mixture_meV_per_atom": -140}, "measured": ["Measured: Sommerfeld coefficient 15.7 mJ/(K²·mol of atoms) (extrapolated from high-temperature C/T vs T^2 fit, above low-temperature anomaly, specific heat).", "Measured: Sommerfeld coefficient 23.6 mJ/(K²·mol of atoms) (approximate C/T limit as T approaches 0 K, enhanced, specific heat).", "Measured: band gap 0 eV (a metal, no gap).", "Measured: density 4.36 g/cm³.", "Measured: density 4.357 g/cm³ (X-ray density).", "Measured: formation enthalpy -0.112 eV/atom (298 K).", "Measured: formation enthalpy -35.7 kcal/mol (298 K).", "Measured: formation enthalpy -36 kcal/mol (298 K)."], "structure": {"cell": {"a": 10.235}, "sites": [["Pu", "8a", 0.25, 0.25, 0.25], ["Be", "8b", 0, 0, 0], ["Be", "96i", 0, 0.1138, 0.176]], "relaxed_in": "r²SCAN", "before_relaxation": {"source": "a calculated one from the Materials Project", "space_group": "Fm-3c", "cell": {"a": 10.245}, "sites": [["Pu", "8a", 0.25, 0.25, 0.25], ["Be", "8b", 0, 0, 0], ["Be", "96i", 0, 0.114, 0.1761]]}}, "notes_on_the_results": {"notes": ["The formation energy is relative to distorted δ-Pu (not its usual form, antiferromagnetic in r²SCAN, unlike the real metal) and hcp Be.", "The relaxed crystal is itself among the listed phases, one from the Materials Project, and the Materials Project or the COD lists a sample in its space group."]}, "run_times": {"relaxation_and_ground_state": ["r²SCAN single point (28 atoms, 4×4×4 k-mesh, spin-polarised): 25 s on 4 vCPUs (AMD EPYC).", "r²SCAN single point, 12 runs (spin-polarised): from 13 s (56 atoms, 108 k-points, light settings) to 4.0 min (56 atoms, 196 k-points) on 16 vCPUs (AMD EPYC), summing to 11 min.", "r²SCAN single point (56 atoms, 196 k-points, spin-polarised): 2.0 min on 32 vCPUs (AMD EPYC).", "r²SCAN relaxation, 6 runs (spin-polarised): from 33 s (28 atoms, 6×6×6 k-mesh, 5 steps) to 5.1 min (56 atoms, 196 k-points, 3 steps) on 16 vCPUs (AMD EPYC), summing to 18 min.", "r²SCAN relaxation (56 atoms, 108 k-points, spin-polarised, 5 steps): 3.8 min on 32 vCPUs (AMD EPYC).", "r²SCAN single point with band energies (28 atoms, 7×7×7 k-mesh, bands at 145 k-points, spin-polarised): 57 s on 16 vCPUs (AMD EPYC).", "r²SCAN single point with density of states (28 atoms, 4×4×4 k-mesh, 8×8×8 k-mesh for the density of states, spin-polarised): 33 s on 16 vCPUs (AMD EPYC).", "r²SCAN+SOC single point with density of states (28 atoms, 4×4×4 k-mesh, 8×8×8 k-mesh for the density of states): 36 min on 16 vCPUs (AMD EPYC).", "Together these used 21 vCPU-hours."]}}